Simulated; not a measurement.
{"formula": "Sc4Co3Al16", "space_group": "P4/mmm", "property": "relaxed structure and formation energy", "method": {"name": "r²SCAN", "program": "dft", "known_error": "On alloys and other crystals with few anions or none in our tests, it missed measured formation enthalpies by 0.05 eV per atom and volumes by 1.5% on average. Its competing phases and elements may have used any of our builds. Put on one zero, their energies agreed within 0.13 meV per atom in nine of ten, but about one magnetic run in fifty ended in another state."}, "notes": ["A learned potential took the relaxation's first steps, and DFT finished it. No distortion of lower symmetry was looked for, except any that an order of spins or orbitals brings, so the crystal may be unstable against one.", "The hull is built from a list of measured and predicted phases of these elements, in the same method. Most of those were relaxed by a learned potential and then loosely by DFT, which in a few left the potential's cell as it was.", "In our tests the cohesive energies of 22 transition metals missed by 0.4 eV per atom on average, and a compound carries its elements' errors in proportion.", "The states at the Fermi level are averaged over about 0.1 eV.", "A label such as Co1 counts that element's sites, in the structure's order.", "The formation energy is relative to hcp Sc (ferromagnetic in r²SCAN, unlike the real metal; the moments lower that metal by about 40 meV per Sc atom), ferromagnetic fcc Co (lower in r²SCAN than its usual form) and fcc Al.", "Our list of phases has no other structure of this formula, so none was compared.", "r²SCAN puts the magnetic metals Cr, Fe and Co too low in energy beside many of their compounds, so one that has been made can seem unstable, most of all where that element is among its competing phases. In our tests, the formation energies of CoSb, Co₂P, Zr₂Co, HfCo₂, FeGe, FeSi and Cr₃Si lay about 0.1 to 0.2 eV per atom above measured ones, but those of Pt's alloys with Cr or Fe (CrPt₃, FePt, FePt₃ and Fe₃Pt) lay about as far below."], "structure": {"cell": {"a": 5.863, "c": 10.815}, "sites": [["Sc", "4i", 0, 0.5, 0.1918], ["Co", "1a", 0, 0, 0], ["Co", "2e", 0, 0.5, 0.5], ["Al", "2g", 0, 0, 0.2117], ["Al", "2h", 0.5, 0.5, 0.1934], ["Al", "4j", 0.2744, 0.2744, 0], ["Al", "8r", 0.2501, 0.2501, 0.3812]], "relaxed_in": "r²SCAN", "before_relaxation": {"source": "a calculated one from the Alexandria database", "space_group": "P4/mmm", "cell": {"a": 5.892, "c": 10.887}, "sites": [["Sc", "4i", 0, 0.5, 0.192], ["Co", "1a", 0, 0, 0], ["Co", "2e", 0, 0.5, 0.5], ["Al", "2g", 0, 0, 0.2123], ["Al", "2h", 0.5, 0.5, 0.1938], ["Al", "4j", 0.2746, 0.2746, 0], ["Al", "8r", 0.2499, 0.2499, 0.3809]]}}, "values": {"formation_energy_eV_per_atom": -0.472, "energy_above_hull_meV_per_atom": 32, "cohesive_energy_eV_per_atom": 4.29, "band_gap_eV": 0.0, "states_at_fermi_level_per_eV_per_atom": 0.24, "unenhanced_sommerfeld_coefficient_mJ_per_K2_per_mol_of_atoms": 0.57, "density_g_per_cm3": 3.52, "volume_Å3_per_atom": 16.16, "magnetic_order": "none", "dimensions_of_bonding": 3, "is_polar": false, "nearest_neighbours_Å": {"Co–Al": 2.28, "Al–Al": 2.57, "Sc–Al": 2.91}, "neighbours": {"Sc": "12 Al (4 at 2.91, 2 at 2.93 and 6 at 2.94 Å)", "Co1": "6 Al (4 at 2.28 and 2 at 2.29 Å) [octahedron]", "Co2": "8 Al at 2.44 Å [cube]", "Al1 and Al3": "1 Co at 2.28 to 2.29 Å, 4 Al at 2.65 to 2.81 Å and 4 Sc at 2.94 Å", "Al2": "8 Al (4 at 2.81 and 4 at 2.90 Å) and 4 Sc at 2.93 Å [cuboctahedron]", "Al4": "2 Co at 2.44 Å, 7 Al at 2.57 to 2.93 Å and 2 Sc at 2.91 Å"}, "shortest_distances_of_other_pairs_Å": {"Sc–Co": 3.33}, "lowest_mixture_of_other_formulas": [{"formula": "Sc2CoAl8", "space_group": "P4/mmm", "share_of_atoms": 0.478, "formation_energy_eV_per_atom": -0.478, "structure_is_from": "Alexandria"}, {"formula": "Sc2Co3Al9", "space_group": "Cmcm", "share_of_atoms": 0.406, "formation_energy_eV_per_atom": -0.539, "structure_is_from": "the Materials Project"}, {"formula": "ScAl3", "space_group": "Pm-3m", "share_of_atoms": 0.116, "formation_energy_eV_per_atom": -0.481, "structure_is_from": "the Materials Project"}], "energy_above_that_mixture_meV_per_atom": 32}, "notes_on_the_results": {"notes": ["The relaxed crystal is itself among the listed phases, one from Alexandria.", "No lower state came from starting with parallel or opposed spins."]}, "run_times": {"relaxation_and_ground_state": ["The learned potential PET-OMat, first guess at the structure, which DFT may not use (23 atoms): 10 s on 4 vCPUs (AMD EPYC).", "r²SCAN single point, 3 runs (23 atoms): from 12 s (100 k-points, light settings) to 20 s (36 k-points, spin-polarised) on 4 vCPUs (AMD EPYC), summing to 47 s.", "r²SCAN single point, 9 runs: from 8 s (23 atoms, 294 k-points) to 38 s (46 atoms, 54 k-points, spin-polarised, light settings) on 16 vCPUs (AMD EPYC), summing to 2.6 min.", "r²SCAN relaxation (23 atoms, 100 k-points, 5 steps): 11 s on 16 vCPUs (AMD EPYC).", "r²SCAN single point with band energies (23 atoms, 128 k-points, bands at 72 k-points): 12 s on 16 vCPUs (AMD EPYC).", "Together these used 52 vCPU-minutes."]}}